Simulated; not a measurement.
{"material": "amorphous In₇₀Zn₁₆Si₁₄ oxide", "family": "amorphous oxide semiconductors", "design": {"base": "In", "second": "Zn", "second_percent": 16, "third": "Si", "third_percent": 14, "fourth": null, "fourth_percent": 0}, "nominal_atomic_percent": {"In": 28.11, "O": 59.84, "Si": 5.62, "Zn": 6.43}, "method": "One cell of this glass, which learned potentials quenched from the melt and DFT then relaxed. One cell's values scatter about the glass's. Springs kept the hot anions from pairing. So fast a quench leaves more disorder than a real glass has, and the composition may really crystallise or unmix. VASP then calculated the cells in r²SCAN+rVV10 at one k-point, without spin. A cell counts as relaxed if no force is over 0.15 eV/Å. A learned potential proposes how the ions follow a strain or a field, and directions in which it slides are pinned. That can leave one cell's modulus a fifth too high. The moduli are Voigt's averages, an upper bound. Neighbours are counted within 1.32 times the cation's usual distance to its three nearest anions, and their means are over the cations. The mean bond length averages each kind of bond's median. The formation energy is from the elements' crystals and molecules, whose runs had their own cutoff and k-meshes, with no correction. The electrons' responses are plain r²SCAN's. ε∞ is from our DFT code, by perturbation theory on a 3×3×3 mesh, with the cells as VASP had relaxed them. The ions' part of κ is VASP's, with Born charges from a finite field at one k-point. The spectrum is VASP's, of independent electrons on a 3×3×3 mesh, with the empty bands raised by HSE06's shift. Tauc's line is fitted where α is 30,000 to 200,000 per cm, and no gap is given where it ends well below the cells' lowest transitions. The index is at 633 nm, from our DFT code's ε∞, with that spectrum's dispersion.", "check_against_measurements": {"summary": "Against measurements on dense films and bulk glasses of oxides and oxynitrides, this method's mean error, and its root-mean-square error in a change, were: density 1% low and 5% (45 cases); Young's modulus 18% low and 21% (29 cases); index 1% high and 3% (34 cases); dielectric constant κ 3% low and 37% (76 cases); Tauc gap 13% low and 23% (31 cases, and 1 with no value). Over amorphous materials of all sorts, they were 1% high and 2% for 50 bond lengths, and 1% high and 13% for 53 coordination numbers. No formation energy or thermal conductivity was compared. Those cases had ε∞ from VASP's finite field at one k-point, so the index and κ with our DFT code's ε∞ haven't been compared with measurements.", "properties": {"density": {"bar": "met", "least_change_taken_as_resolved": "12%"}, "Young's modulus": {"bar": "missed, with an error in a change of 21% (23% among films), against a bar of 11% and 64% for predicting no change", "least_change_taken_as_resolved": "26%"}, "refractive index": {"bar": "missed, with an error in a change of 4.1% among films, against a bar of 3.5% and 19% for predicting no change", "least_change_taken_as_resolved": "7%"}, "dielectric constant κ": {"bar": "missed, with an error in a change of 37% (45% among films), against a bar of 15% and 90% for predicting no change", "least_change_taken_as_resolved": "57%"}, "mean bond length": {"bar": "missed, with an error in a change of 2.7% among films, against a bar of 2% and 22% for predicting no change", "least_change_taken_as_resolved": "4%"}, "mean coordination number": {"bar": "missed, with an error in a change of 13% (15% among films), against a bar of 10% and 69% for predicting no change", "least_change_taken_as_resolved": "17%"}}}, "atoms_in_the_cell": {"In": 28, "O": 59, "Si": 5, "Zn": 7}, "density_g_per_cm3": 6.255, "youngs_modulus_gpa": 111.078, "mean_coordination": 5.425, "mean_bond_length_angstrom": 2.098, "formation_energy_ev_per_atom": -1.934, "static_dielectric_constant": 15.072, "refractive_index": 2.079, "bulk_modulus_gpa": 108.163, "shear_modulus_gpa": 41.795, "electronic_dielectric_constant": 4.117, "hse06_gap_between_levels_at_gamma_ev": 2.497, "failures": [], "structure_from_the_learned_potential": {"cubic_cell_side_angstrom": 10.823, "positions_angstrom": {"In": [[5.699, 9.229, 3.049], [6.811, 9.568, 8.151], [3.574, 1.771, 10.072], [10.823, 8.708, 10.467], [6.192, 0.783, 5.012], [6.576, 1.842, 7.934], [2.568, 9.755, 8.721], [0.568, 0.979, 2.23], [1.525, 9.496, 4.803], [8.797, 9.898, 2.44], [2.771, 6.425, 3.916], [10.382, 5.294, 5.375], [7.694, 5.236, 7.221], [1.879, 5.238, 9.532], [10.728, 7.104, 2.423], [4.584, 6.657, 1.321], [9.342, 2.109, 5.064], [0.586, 2.205, 10.229], [10.118, 7.419, 7.795], [7.652, 7.584, 10.747], [4.327, 4.002, 6.985], [8.435, 8.453, 5.245], [4.781, 6.799, 8.962], [10.033, 10.635, 7.237], [8.464, 2.631, 2.015], [6.562, 4.02, 10.354], [9.789, 5.313, 10.443], [2.382, 9.623, 1.536]], "O": [[9.721, 0.88, 3.412], [5.669, 0.33, 1.871], [1.714, 8.041, 2.901], [6.104, 7.768, 5.848], [9.571, 7.23, 0.663], [2.044, 8.808, 10.517], [10.595, 2.774, 1.397], [10.421, 9.527, 5.464], [8.571, 9.025, 7.301], [6.362, 2.898, 1.452], [7.425, 9.991, 4.158], [2.313, 10.632, 6.598], [8.614, 0.754, 0.927], [2.913, 8.035, 5.267], [4.869, 2.255, 3.633], [0.371, 5.195, 1.415], [2.301, 3.481, 10.539], [5.083, 2.909, 9.123], [8.917, 6.592, 6.153], [9.283, 3.856, 6.346], [3.581, 5.27, 2.428], [10.788, 9.694, 1.601], [7.092, 8.975, 1.407], [6.792, 5.323, 4.981], [2.837, 2.424, 6.047], [8.433, 1.195, 6.775], [2.14, 0.145, 3.378], [8.513, 6.414, 8.974], [0.308, 1.568, 6.504], [5.361, 7.114, 3.433], [7.141, 0.463, 9.496], [1.65, 3.049, 3.016], [0.398, 6.673, 9.502], [8.384, 4.162, 0.545], [0.394, 9.289, 8.367], [9.129, 7.931, 3.376], [3.464, 6.271, 10.429], [9.825, 3.803, 3.573], [9.76, 1.091, 9.322], [5.757, 5.386, 7.861], [2.992, 5.285, 7.82], [4.248, 5.657, 5.351], [5.787, 2.743, 6.185], [6.041, 8.415, 9.61], [1.692, 0.743, 0.446], [7.729, 3.508, 8.595], [6.16, 6.029, 0.088], [3.743, 8.25, 7.783], [3.894, 2.165, 1.277], [0.723, 6.54, 6.551], [7.498, 2.233, 3.977], [10.776, 3.889, 9.161], [5.767, 0.021, 6.982], [4.205, 10.679, 9.721], [4.309, 8.757, 1.478], [8.876, 9.503, 10.052], [0.845, 5.463, 3.78], [4.655, 10.257, 4.536], [2.018, 1.497, 8.525]], "Si": [[5.258, 1.866, 2.058], [0.343, 4.015, 2.597], [1.902, 1.381, 6.889], [8.607, 0.281, 10.211], [5.644, 6.48, 4.937]], "Zn": [[2.987, 1.851, 4.129], [4.487, 9.107, 6.077], [2.559, 6.912, 6.847], [6.224, 3.622, 4.421], [5.46, 9.933, 0.212], [2.873, 3.79, 1.544], [9.518, 2.852, 8.036]]}}, "structure_relaxed_by_dft": {"cubic_cell_side_angstrom": 10.809, "positions_angstrom": {"In": [[5.688, 9.3, 3.038], [6.755, 9.475, 8.125], [3.539, 1.775, 10.084], [10.794, 8.657, 10.39], [6.509, 0.776, 5.112], [6.52, 1.814, 7.949], [2.54, 9.762, 8.721], [0.759, 1.209, 2.4], [1.455, 9.384, 4.775], [8.85, 9.891, 2.411], [2.743, 6.392, 3.96], [10.321, 5.333, 5.261], [7.657, 5.214, 7.197], [1.865, 5.211, 9.61], [10.726, 7.188, 2.331], [4.57, 6.685, 1.393], [9.401, 2.169, 4.975], [0.531, 2.173, 10.258], [10.131, 7.424, 7.701], [7.609, 7.578, 10.743], [4.306, 3.981, 7.027], [8.402, 8.41, 5.217], [4.703, 6.794, 9.003], [9.959, 10.63, 7.194], [8.395, 2.688, 1.902], [6.496, 4.089, 10.237], [9.746, 5.324, 10.353], [2.312, 9.602, 1.532]], "O": [[9.864, 0.806, 3.46], [5.715, 0.356, 1.869], [1.759, 8.006, 2.926], [6.093, 7.802, 5.918], [9.513, 7.185, 0.6], [2.034, 8.785, 10.486], [10.506, 2.818, 1.369], [10.378, 9.428, 5.496], [8.532, 9.014, 7.277], [6.293, 2.911, 1.333], [7.455, 9.957, 4.118], [2.301, 10.605, 6.534], [8.632, 0.763, 0.899], [2.975, 8.074, 5.263], [4.922, 2.317, 3.609], [0.388, 5.251, 1.292], [2.282, 3.439, 10.59], [5.019, 2.901, 9.082], [8.886, 6.569, 6.126], [9.31, 3.848, 6.295], [3.645, 5.247, 2.508], [10.783, 9.458, 1.597], [7.101, 8.983, 1.415], [6.741, 5.334, 5.041], [2.908, 2.35, 6.115], [8.3, 1.109, 6.528], [2.2, 0.06, 3.427], [8.481, 6.408, 8.9], [0.282, 1.579, 6.522], [5.359, 7.181, 3.497], [7.101, 0.434, 9.469], [1.562, 3.146, 2.975], [0.4, 6.666, 9.395], [8.317, 4.191, 0.443], [0.379, 9.303, 8.323], [9.116, 7.885, 3.367], [3.43, 6.242, 10.511], [9.751, 3.91, 3.49], [9.695, 1.093, 9.225], [5.755, 5.34, 7.994], [2.984, 5.291, 7.881], [4.221, 5.692, 5.43], [5.803, 2.755, 6.191], [5.989, 8.398, 9.631], [1.583, 0.708, 0.531], [7.726, 3.455, 8.53], [6.119, 6.049, 0.134], [3.719, 8.259, 7.806], [3.827, 2.062, 1.321], [0.747, 6.572, 6.396], [7.558, 2.278, 3.885], [10.795, 3.869, 9.157], [5.719, 10.799, 7.0], [4.177, 10.681, 9.721], [4.286, 8.792, 1.506], [8.856, 9.486, 10.02], [0.805, 5.512, 3.674], [4.745, 10.452, 4.577], [1.963, 1.388, 8.555]], "Si": [[5.248, 1.883, 2.047], [0.294, 4.117, 2.51], [1.881, 1.353, 6.905], [8.577, 0.274, 10.167], [5.61, 6.521, 4.994]], "Zn": [[3.493, 1.227, 4.475], [4.437, 9.216, 6.106], [2.574, 6.907, 6.844], [6.206, 3.622, 4.413], [5.451, 9.947, 0.211], [2.921, 3.753, 1.641], [9.556, 2.907, 8.002]]}}, "run_times": ["r²SCAN response to a field in our DFT code, 4 runs (99 to 100 atoms): 26 to 32 s each on one H100."]}